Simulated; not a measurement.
{"material": "amorphous SiO₂/largely crystalline HfO₂ with an oxide layer of 50% La and 50% Pa", "family": "dipole layers between amorphous silica and largely crystalline hafnia", "design": {"dopant": "La", "codopant": "Pa", "share": 50}, "added_cations_1e14_per_cm2": {"La": 3.63, "Pa": 3.63}, "method": "Learned potentials made this structure. NEP89 quenched the two films, and PET-MAD relaxed them, and then, with every mass set to 25 u, melted the middle of the stack at 5000 K, held it at 3200 K for 4.5 ps, cooled it to 1400 K in 9 ps and then to 100 K, and relaxed it. r²SCAN at 500 eV (PAW, Γ point, dipole correction) then relaxed it for up to 12 steps, towards 0.12 eV/Å. Atoms tagged 0 stayed where the potentials put them, and those tagged 2 moved as one body. The undoped stacks' and crystalline oxides' values were calculated beforehand in the DFT code, with the same PAW files. A threshold shift is the vacuum step of a blank, which is the same stack with a layer of HfO₂, less this stack's.", "check_against_measurements": "This method missed its check: for six elements, differences between mean shifts were 0.32 V off, where 0.25 was allowed and predicting no change gives 0.44. That supports a large change's direction, and not its size. The other quantities are unchecked. No measured shift was compared for Pa.", "limits": "There is no silicon channel, gate metal or fixed charge, and the layer was put at the interface by hand. The potentials have no explicit long-range electrostatics. PET-MAD's energies favour large dipoles more than r²SCAN's do, so it probably exaggerates differences between layers. The slab's free faces can set its gap. The melt's height is fixed by an assumed volume for each oxide, which the added thickness mostly repeats.", "note": "This is one small glass. Its step scatters from glass to glass by 0.6 to 1.2 V, depending on the layer, so only the mean of many is a prediction. A state's shares are as the DFT code divides it among the atoms, and another division would give other shares.", "zero_of_the_shifts": "The blank only adds HfO₂ to HfO₂, which should shift nothing, yet its vacuum step lies 0.26 ± 0.05 V from that of the stack with no layer, for an unknown cause. So the zero of these shifts is unsure by about that much, and those from the blank were mostly more negative than the measured ones.", "threshold_shift_of_all_cells_V": {"mean": -0.387, "standard_error": 0.07, "cells": 128, "mean_from_the_stack_with_no_layer": -0.122}, "r2SCAN": {"vacuum_step_hafnia_less_silica_eV": -1.255, "slab_gap_eV": 3.136, "highest_filled_state_shares": {"O": 0.95, "Si": 0.0, "Hf": 0.04, "La": 0.0, "Pa": 0.0}, "lowest_empty_state_shares": {"O": 0.11, "Si": 0.0, "Hf": 0.02, "La": 0.01, "Pa": 0.86}, "threshold_shift_V": -0.362, "largest_force_left_eV_per_angstrom": 0.12, "dopants": {"La": {"effective_coordination_number": 5.49, "oxygen_bond_angstrom": 2.444, "share_of_its_oxygens_on_Si": 0.41, "share_of_its_oxygens_on_Hf": 0.36}, "Pa": {"effective_coordination_number": 4.88, "oxygen_bond_angstrom": 2.162, "share_of_its_oxygens_on_Si": 0.38, "share_of_its_oxygens_on_Hf": 0.38}}, "Si_O_Si_bridges": 42, "oxygens_on_one_Si": 12, "O_O_bonds": 0}, "structure_from_the_learned_potentials": {"cell_angstrom": [10.5, 10.5, 29.0], "elements": "O O O O Si O Si O O O O O Si O O Si Si Si O Si Si O O O Si O Si O O Si O O O Si O O O O O Si Si O O Si O O O O O Si Si O O O O O O Si Si O Si O O O Si Si O O Si O O Si O O Hf Hf O O O O O O O O O Hf Hf O Hf O Hf Hf Hf Hf O O Hf O Hf O O O O O O O O Hf Hf O Hf Hf Hf O O O Hf O O O O O O Hf O Hf O O O O O O Hf Hf O O O Hf O O O O Hf Hf O O O La O O La La O Pa O O O O Pa O O Pa O O O La O Pa", "tags": "101100001101111010111001000011101101111100010001011101000000111001010010112112121122211212111222212212111212222211222221211211111212212111122212111111111111111111111111", "positions_angstrom": [[4.871, 6.297, 10.377], [8.443, 6.073, 7.572], [8.88, 5.46, 13.551], [4.137, 8.673, 9.604], [9.724, 2.888, 8.054], [2.887, 0.908, 7.758], [4.263, 3.494, 6.726], [10.034, 6.24, 5.562], [0.682, 8.775, 9.965], [6.77, 2.127, 10.864], [4.219, 4.968, 6.059], [9.838, 6.507, 9.964], [3.597, 1.748, 8.95], [2.248, 6.708, 10.111], [0.693, 3.464, 15.237], [7.697, 0.242, 5.583], [2.926, 2.118, 11.949], [8.454, 5.959, 5.939], [2.647, 7.159, 18.217], [7.832, 4.396, 12.912], [8.616, 6.306, 14.95], [3.634, 6.554, 7.921], [2.22, 6.694, 5.756], [2.585, 8.947, 14.351], [1.938, 1.7, 6.672], [7.77, 4.581, 5.349], [6.352, 8.117, 5.843], [4.83, 7.526, 5.699], [7.785, 4.567, 9.743], [5.154, 9.904, 9.936], [5.234, 10.374, 11.487], [3.028, 2.708, 5.97], [8.917, 8.853, 8.716], [8.965, 5.499, 9.018], [8.655, 2.882, 6.866], [8.991, 2.197, 9.385], [6.728, 7.55, 11.955], [7.616, 4.014, 18.201], [2.772, 1.853, 10.33], [5.815, 1.352, 11.976], [7.491, 9.409, 8.226], [9.236, 10.458, 5.14], [0.541, 7.594, 7.657], [2.455, 0.102, 14.24], [6.641, 9.567, 5.111], [3.904, 3.24, 8.318], [10.012, 4.357, 8.688], [6.703, 9.608, 9.6], [6.643, 8.289, 7.426], [3.732, 7.062, 9.484], [8.041, 3.057, 10.424], [2.272, 4.217, 17.84], [7.672, 0.173, 7.218], [6.591, 0.909, 13.316], [0.144, 10.117, 7.425], [0.609, 8.67, 5.256], [5.844, 3.1, 6.555], [0.024, 8.908, 8.505], [0.727, 7.261, 6.057], [7.322, 1.73, 5.031], [0.724, 7.227, 10.566], [2.144, 3.44, 12.369], [0.709, 7.031, 12.142], [1.306, 0.767, 5.5], [0.179, 10.134, 5.794], [5.624, 6.352, 11.859], [0.671, 2.4, 7.472], [8.712, 3.443, 11.884], [3.73, 6.478, 6.323], [7.495, 7.1, 5.297], [4.877, 0.792, 9.151], [7.357, 3.101, 5.938], [7.994, 7.365, 18.408], [2.098, 1.937, 19.395], [7.328, 7.268, 23.541], [8.834, 2.055, 18.406], [7.358, 9.151, 20.094], [8.476, 2.018, 23.969], [8.471, 2.394, 16.429], [8.802, 3.77, 22.156], [7.456, 2.071, 19.884], [10.162, 8.93, 20.178], [3.226, 5.515, 23.966], [0.828, 3.766, 21.963], [0.789, 9.018, 23.921], [1.01, 0.293, 19.871], [8.797, 9.263, 18.636], [8.477, 9.016, 23.969], [6.252, 3.758, 19.883], [6.077, 3.77, 21.956], [3.832, 8.884, 18.381], [8.936, 5.592, 18.683], [1.185, 7.214, 19.771], [7.328, 3.768, 23.542], [3.232, 9.022, 23.965], [6.036, 9.02, 23.91], [4.668, 9.02, 22.436], [1.653, 6.327, 15.43], [9.92, 9.019, 22.447], [3.231, 2.019, 23.965], [4.394, 6.393, 12.951], [3.547, 3.768, 22.148], [9.267, 5.519, 16.243], [4.975, 3.879, 18.276], [2.182, 9.136, 19.783], [3.552, 7.269, 22.156], [7.453, 5.541, 20.136], [4.667, 2.02, 22.435], [7.331, 0.267, 23.542], [0.787, 2.02, 23.924], [9.919, 2.019, 22.448], [2.081, 3.767, 23.546], [6.116, 0.386, 19.793], [2.246, 5.441, 20.123], [8.8, 7.272, 22.15], [6.031, 5.519, 23.913], [2.081, 7.268, 23.546], [6.078, 7.267, 21.954], [0.83, 7.271, 21.962], [4.941, 8.982, 16.559], [3.551, 0.271, 22.149], [4.925, 5.487, 20.357], [7.948, 10.308, 15.149], [2.086, 0.268, 23.547], [7.523, 0.289, 18.133], [6.42, 7.316, 19.87], [2.252, 9.629, 17.176], [10.197, 2.121, 20.332], [4.998, 2.082, 20.373], [0.784, 5.523, 23.914], [4.83, 4.71, 15.746], [8.474, 5.521, 23.965], [4.665, 5.518, 22.438], [1.059, 3.705, 19.811], [6.035, 2.021, 23.909], [4.887, 8.943, 20.215], [10.176, 5.492, 20.325], [0.764, 4.854, 16.543], [4.633, 0.322, 18.395], [8.804, 0.268, 22.156], [0.83, 0.267, 21.966], [6.079, 0.268, 21.956], [3.751, 5.501, 18.716], [9.915, 5.522, 22.441], [10.21, 3.783, 18.253], [5.134, 7.048, 18.295], [10.136, 0.458, 18.408], [2.084, 5.529, 13.111], [0.204, 6.569, 18.134], [0.95, 0.259, 14.927], [4.81, 7.04, 15.234], [9.561, 1.738, 14.48], [2.404, 0.791, 12.765], [6.634, 3.885, 16.157], [7.446, 3.426, 14.157], [3.677, 0.759, 15.108], [9.842, 8.828, 16.921], [9.246, 10.317, 12.703], [5.908, 0.068, 15.47], [6.512, 4.997, 12.203], [4.53, 2.295, 12.24], [7.864, 9.074, 13.117], [5.662, 2.018, 16.383], [7.027, 6.164, 15.297], [6.01, 8.794, 14.17], [3.454, 2.066, 17.371], [9.166, 7.776, 14.559], [0.981, 8.59, 15.883]]}, "structure_after_r2SCAN": {"cell_angstrom": [10.5, 10.5, 29.0], "elements": "O O O O Si O Si O O O O O Si O O Si Si Si O Si Si O O O Si O Si O O Si O O O Si O O O O O Si Si O O Si O O O O O Si Si O O O O O O Si Si O Si O O O Si Si O O Si O O Si O O Hf Hf O O O O O O O O O Hf Hf O Hf O Hf Hf Hf Hf O O Hf O Hf O O O O O O O O Hf Hf O Hf Hf Hf O O O Hf O O O O O O Hf O Hf O O O O O O Hf Hf O O O Hf O O O O Hf Hf O O O La O O La La O Pa O O O O Pa O O Pa O O O La O Pa", "tags": "101100001101111010111001000011101101111100010001011101000000111001010010112112121122211212111222212212111212222211222221211211111212212111122212111111111111111111111111", "positions_angstrom": [[4.844, 6.407, 10.286], [8.443, 6.073, 7.572], [8.654, 5.832, 13.36], [4.106, 8.779, 9.618], [9.724, 2.888, 8.054], [2.887, 0.908, 7.758], [4.263, 3.494, 6.726], [10.034, 6.24, 5.562], [0.668, 8.816, 9.968], [6.686, 2.3, 10.811], [4.219, 4.968, 6.059], [9.853, 6.533, 9.935], [3.536, 1.777, 8.947], [2.224, 6.789, 10.037], [0.533, 3.987, 14.988], [7.697, 0.242, 5.583], [2.727, 2.176, 11.8], [8.454, 5.959, 5.939], [2.244, 7.721, 17.911], [7.666, 4.689, 12.785], [8.281, 6.714, 14.703], [3.634, 6.554, 7.921], [2.22, 6.694, 5.756], [2.412, 9.251, 14.433], [1.938, 1.7, 6.672], [7.77, 4.581, 5.349], [6.352, 8.117, 5.843], [4.83, 7.526, 5.699], [7.775, 4.641, 9.71], [5.159, 9.975, 9.975], [5.359, 10.506, 11.523], [3.028, 2.708, 5.97], [8.911, 8.845, 8.706], [8.987, 5.523, 9.003], [8.655, 2.882, 6.866], [8.964, 2.25, 9.41], [6.419, 7.821, 12.019], [7.236, 4.538, 17.935], [2.546, 1.887, 10.204], [5.684, 1.61, 11.916], [7.491, 9.409, 8.226], [9.236, 10.458, 5.14], [0.541, 7.594, 7.657], [2.262, 0.39, 14.177], [6.641, 9.567, 5.111], [3.904, 3.24, 8.318], [10.012, 4.357, 8.688], [6.688, 9.664, 9.585], [6.643, 8.289, 7.426], [3.692, 7.16, 9.44], [8.006, 3.155, 10.403], [1.878, 4.714, 17.629], [7.672, 0.173, 7.218], [6.371, 1.362, 13.343], [0.144, 10.117, 7.425], [0.609, 8.67, 5.256], [5.844, 3.1, 6.555], [0.024, 8.908, 8.505], [0.727, 7.261, 6.057], [7.322, 1.73, 5.031], [0.728, 7.258, 10.552], [1.87, 3.422, 12.272], [0.722, 7.026, 12.116], [1.306, 0.767, 5.5], [0.179, 10.134, 5.794], [5.436, 6.546, 11.805], [0.671, 2.4, 7.472], [8.583, 3.612, 11.909], [3.73, 6.478, 6.323], [7.495, 7.1, 5.297], [4.83, 0.88, 9.252], [7.357, 3.101, 5.938], [7.583, 7.885, 18.133], [1.683, 2.43, 19.108], [6.931, 7.807, 23.268], [8.477, 2.623, 18.142], [6.973, 9.686, 19.846], [8.079, 2.557, 23.696], [8.108, 2.78, 16.213], [8.405, 4.308, 21.883], [7.044, 2.549, 19.554], [9.763, 9.448, 19.9], [2.829, 6.054, 23.694], [0.432, 4.304, 21.69], [0.392, 9.556, 23.649], [0.609, 0.788, 19.598], [8.386, 9.773, 18.376], [8.081, 9.555, 23.696], [5.856, 4.28, 19.611], [5.68, 4.309, 21.684], [3.418, 9.442, 18.17], [8.542, 6.125, 18.423], [0.794, 7.735, 19.523], [6.932, 4.307, 23.27], [2.835, 9.561, 23.693], [5.639, 9.558, 23.638], [4.271, 9.559, 22.163], [1.303, 6.777, 15.298], [9.523, 9.558, 22.174], [2.834, 2.558, 23.692], [4.166, 6.544, 12.832], [3.151, 4.307, 21.875], [8.885, 5.951, 16.033], [4.608, 4.413, 18.002], [1.8, 9.634, 19.626], [3.155, 7.808, 21.883], [7.066, 6.072, 19.87], [4.27, 2.559, 22.163], [6.934, 0.806, 23.27], [0.39, 2.559, 23.651], [9.522, 2.558, 22.175], [1.684, 4.306, 23.273], [5.7, 0.91, 19.533], [1.87, 5.988, 19.844], [8.404, 7.81, 21.878], [5.634, 6.058, 23.64], [1.684, 7.807, 23.274], [5.681, 7.806, 21.682], [0.433, 7.81, 21.689], [4.603, 9.501, 16.436], [3.154, 0.81, 21.876], [4.531, 6.008, 20.078], [7.745, 10.703, 15.03], [1.689, 0.807, 23.275], [6.997, 0.698, 17.758], [6.028, 7.838, 19.607], [1.802, 10.244, 17.085], [9.815, 2.662, 20.068], [4.606, 2.618, 20.103], [0.387, 6.062, 23.642], [4.357, 5.313, 15.579], [8.077, 6.06, 23.693], [4.268, 6.057, 22.165], [0.698, 4.215, 19.567], [5.638, 2.56, 23.637], [4.501, 9.505, 19.952], [9.793, 6.038, 20.047], [0.384, 5.328, 16.341], [4.256, 0.887, 18.098], [8.407, 0.807, 21.884], [0.433, 0.806, 21.694], [5.682, 0.806, 21.684], [3.37, 6.029, 18.424], [9.518, 6.06, 22.169], [9.829, 4.301, 18.012], [4.733, 7.569, 18.059], [9.665, 0.972, 18.186], [1.908, 5.456, 13.184], [-0.184, 7.121, 17.854], [0.702, 0.569, 14.701], [4.394, 7.639, 14.962], [9.205, 2.039, 14.264], [2.362, 0.806, 12.609], [6.197, 4.475, 15.93], [7.181, 3.856, 14.077], [3.4, 1.178, 15.025], [9.481, 9.354, 16.704], [8.854, 10.8, 12.533], [5.78, 0.561, 15.642], [6.369, 5.216, 12.014], [4.332, 2.472, 11.984], [7.46, 9.551, 13.029], [5.268, 2.622, 16.075], [6.673, 6.565, 15.019], [5.72, 9.38, 14.182], [3.011, 2.561, 17.041], [8.824, 8.188, 14.366], [0.666, 8.953, 15.823]]}, "run_times": ["melt and quench of 2 cells with the learned potential PET-MAD, 64 runs (168 atoms): 1,933 to 6,230 s each on 4 vCPUs (AMD EPYC, Intel Xeon).", "r²SCAN relaxation, 128 runs (168 atoms): 371 to 2,107 s each on 16 vCPUs (AMD EPYC, Intel Xeon).", "HSE06 single point, 4 runs (168 atoms): 621 to 896 s each on 16 vCPUs (AMD EPYC, Intel Xeon)."]}